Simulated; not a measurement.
{"formula": "Ba2Pd6InP", "space_group": "R-3m", "property": "electric field gradients and quadrupole couplings", "method": {"name": "r²SCAN", "program": "dft", "known_error": "In our tests on 74 crystals, 83 quadrupole couplings of various elements lay typically 10% from the measured ones, and within 25% four times in five, though small ones can be far off."}, "notes": ["The gradients are for atoms at rest. Vzz is the tensor's principal value of largest size. A coupling is the size of eQVzz/h, for the isotope's tabulated quadrupole moment Q (Stone, IAEA, INDC(NDS)-0833, 2021).", "Spin–orbit coupling is left out, which can move the gradients at and beside In. In our tests it moved some heavy elements' by next to nothing, and Bi's in Bi₂Se₃ by over half."], "caution": "Some of these results are doubtful; see the notes after them.", "values": {"sites": {"Ba": {"Vzz_1e21_V_per_m2": -1.26, "asymmetry": 0.0, "isotope": "137Ba", "quadrupole_coupling_size_MHz": 7.18, "highest_NQR_line_MHz": 3.59}, "Pd": {"Vzz_1e21_V_per_m2": null}, "In": {"Vzz_1e21_V_per_m2": -28.8, "asymmetry": 0.0, "Vzz_axis": "along c", "isotope": "115In", "quadrupole_coupling_size_MHz": 538, "highest_NQR_line_MHz": 89.7}, "P": {"Vzz_1e21_V_per_m2": 2.42, "asymmetry": 0.0}}}, "structure": {"cell": {"a": 6.494, "c": 18.349}, "sites": [["Ba", "6c", 0, 0, 0.2779], ["Pd", "18h", 0.1427, 0.8573, 0.1161], ["In", "3a", 0, 0, 0], ["P", "3b", 0, 0, 0.5]], "relaxed_in": "r²SCAN", "starting_structure": "a calculated one from the Alexandria database"}, "ground_state": {"method": "r²SCAN", "program": "dft", "energy_above_hull_meV_per_atom": 20, "magnetic_order": "none"}, "notes_on_the_results": {"notes": ["In 10²¹ V/m², Vzz comes out as −9.53 (asymmetry 0.62) at Pd. That isn't given as a value, since it's what is left of large parts that cancel, on which our codes have disagreed.", "By Löwdin's projections, In's p orbital along the axis of Vzz holds 1.01 electrons, and the two across it 0.63 each on average. These counts move charge from anions to cations, so they compare only between sites with like neighbours, and to about 0.03 electron. In our tests such counts followed large changes of a gradient, but not always those of about 10%.", "At Ba and P, a coarser mesh of k-points may change the gradient by up to a quarter, or by 0.04 × 10²¹ V/m² where it is small.", "The remaining notes are on the crystal's structure and ground state.", "The ground state's bands, in r²SCAN, touch or overlap only slightly, and that functional can close a real gap."]}, "run_times": {"this_property": ["r²SCAN single point with electric field gradients, 2 runs (10 atoms): 14 s (1,024 k-points) and 18 s (2,000 k-points) on 16 vCPUs (AMD EPYC).", "r²SCAN single point (10 atoms, 432 k-points): 30 s on 4 vCPUs (AMD EPYC).", "Together these used 11 vCPU-minutes."]}}